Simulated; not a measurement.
{"formula": "La5V3O7S6", "space_group": "Pmmn", "property": "surface energy and work function", "of": {"face": "(0 1 1)", "termination": "S, with O (out of OS) at 0.63 Å, V (out of VO) at 1.31 Å, half a plane of La at 1.87 Å, O (out of VO) at 2.40 Å, LaOS at 2.80 Å, S (out of OS) at 3.08 Å and O at 3.99 Å beneath it as cut"}, "method": {"name": "r²SCAN on a slab", "program": "dft", "known_error": "In our r²SCAN tests on four faces of Fe and Ni, work functions were 0.25 to 1.0 eV too low, and Fe's mean surface energy matched measurement; other magnets' are untested."}, "notes": ["The slab was started in the crystal's magnetic order, and no other was tried at the face.", "The surface stress is rough: in our test on one face of a metal, it went from 0.8 to 1.9 N/m with the mesh and the thickness.", "The moments are sizes, for each element's outermost atoms, however deep those lie. Each is within a sphere whose radius is about 0.4 of its atom's shortest bond, so a change in that bond at the face changes the value by that alone.", "The cut isn't flat, but goes round some atoms.", "The cut breaks 15.2 La–S (2.97 to 3.17 Å) and 7.6 La–O (2.53 to 2.56 Å) bonds per nm², for the two new faces together.", "The slab is bare and stoichiometric. A learned potential (PET-OMat) chose its cut and starting positions, from which r²SCAN relaxed it. A reconstruction may have been missed, and no other thickness was tried.", "The remaining notes are on the crystal's structure and ground state.", "Without a U, r²SCAN can turn an insulating oxide or halide with moments into a metal.", "r²SCAN can give a metal moments that are too large, or that the real one lacks, and can choose the wrong order."], "caution": "The crystal's structure or ground state is in some doubt; see the notes after the results.", "structure": {"origin_choice": 2, "cell": {"a": 3.808, "b": 17.972, "c": 10.257}, "sites": [["La", "2a", 0.25, 0.25, 0.2316], ["La", "4e", 0.25, 0.0866, 0.5865], ["La", "4e", 0.25, 0.6344, 0.0287], ["V", "2b", 0.25, 0.75, 0.3127], ["V", "4e", 0.25, 0.0565, 0.2488], ["O", "2b", 0.25, 0.75, 0.902], ["O", "4e", 0.25, 0.1269, 0.1114], ["O", "4e", 0.25, 0.5028, 0.3957], ["O", "4e", 0.25, 0.6506, 0.2892], ["S", "2a", 0.25, 0.25, 0.5403], ["S", "2a", 0.25, 0.25, 0.8581], ["S", "4e", 0.25, 0.013, 0.8505], ["S", "4e", 0.25, 0.6299, 0.6464]], "relaxed_in": "r²SCAN", "starting_structure": "a calculated one from the Open Quantum Materials Database", "slab": {"atoms": 84, "thickness_A": 17.8, "surface_cell": {"a": 3.81, "b": 20.69, "gamma": 90.0}}}, "values": {"surface_energy_J_per_m2": 0.85, "work_function_eV": 4.83, "tensile_surface_stress_averaged_over_directions_N_per_m": -0.3, "outer_atoms_move_out_from_slab_middle_A": {"S": -0.04}, "moment_within_spheres_of_topmost_atoms_μB": {"V": 0.71}, "their_moment_within_spheres_in_the_crystal_μB": {"V": 0.75}}, "ground_state": {"method": "r²SCAN", "program": "dft", "energy_above_hull_meV_per_atom": 0, "magnetic_order": "ferromagnetic", "kind_of_order_is_decided_in_this_method": false}, "notes_on_the_results": {"notes": ["Another cut of this face gives 0.86 J/m².", "The remaining notes are on the crystal's structure and ground state.", "The magnetic order is undecided, since the lowest states are too close to rank with confidence.", "The ground state's Fermi level lies about 0.2 eV above a gap of about 0.8 eV, with 2 electrons between them for every 42 atoms."]}, "run_times": {"this_property": ["The learned potential PET-OMat, first guess at the structure, which DFT may not use (42 atoms): 16 s on 4 vCPUs (AMD EPYC).", "The learned potential PET-OMat, screening and relaxations of candidate slabs, 4 runs: from 1.7 min (at most 96 atoms, 1 face) to 8.6 min (at most 170 atoms, 7 faces) on 16 vCPUs (AMD EPYC), summing to 17 min.", "r²SCAN relaxation in a fixed cell, 4 runs (spin-polarised, cell with vacuum): from 2.9 min (42 atoms, 40 k-points, 8 steps) to 12 min (84 atoms, 20 k-points, 10 steps) on 16 vCPUs, summing to 27 min.", "r²SCAN single point, 5 runs (spin-polarised): from 84 s (42 atoms, 420 k-points) to 9.5 min (84 atoms, 60 k-points, cell with vacuum) on 16 vCPUs, summing to 24 min.", "r²SCAN single point, 2 runs (42 atoms, spin-polarised): 9 s (360 k-points) and 13 s (90 k-points, cell with vacuum) on one H100 GPU.", "Together these used 18 vCPU-hours and 22 s of an H100.", "These runs were for 4 cuts of its faces together."]}}